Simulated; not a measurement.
{"formula": "VMoZn4", "space_group": "F-43m", "property": "orbital make-up of the electronic states", "method": {"name": "r²SCAN, with Löwdin's projections of the states", "program": "our DFT code", "known_error": "In our tests on 61 crystals, our DFT code and VASP agreed within 0.05 eV on a centre and 1 point on a share nine times in ten, but another choice of orbitals often changes a share by 10 to 60% of itself, and typically moves a centre by 0.1 eV, or by 0.3 for an early metal's d and 0.7 for a metal's p."}, "notes": ["Our DFT code projects the states on free atoms' orbitals, made orthogonal by Löwdin's method, and our own script averages over energy, so counts and shares are approximate.", "A shell's centre is the mean energy of the middle 80% of its filled states, over all its element's atoms, and its marks are the means around their 10% and 90% points. Its count includes its share of the bonds, so a formally empty shell has one too.", "In our tests against measurement (in arXiv:1505.05245 and arXiv:2007.11150), r²SCAN put the d states of Zn and Cd 1.6 to 3.2 eV too high.", "Energies are from the Fermi level, and states are counted down to −17 eV. A shell may have gaps between its marks, so its centre is a mean and needn't be a level. Weight in a distant band can pull a mark far out, and the centre too.", "Densities of states are of both spins, and are converged to about 5%, except beside narrow peaks and in dips. Those at the Fermi level are averaged over about 0.1 eV, so beside a steep edge they take in its tail.", "The remaining notes are on the crystal's structure and ground state.", "r²SCAN can give a metal moments that are too large, or that the real one lacks, and can choose the wrong order."], "caution": "Some of these results are doubtful; see the notes after them.", "structure": {"cell": {"a": 6.932}, "sites": [["V", "4a", 0, 0, 0], ["Mo", "4c", 0.25, 0.25, 0.25], ["Zn", "16e", 0.625, 0.625, 0.625]], "relaxed_in": "r²SCAN", "starting_structure": "a calculated one from the Alexandria database"}, "values": {"filled_shells": {"V 3d": {"electrons_per_atom": 4.1, "centre_eV": -1.22, "lower_mark_eV": -3.5, "upper_mark_eV": -0.4}, "Mo 4d": {"electrons_per_atom": 5.7, "centre_eV": -1.75, "lower_mark_eV": -4.9, "upper_mark_eV": -0.6}, "Zn 3d": {"electrons_per_atom": 9.9, "centre_eV": -7.51, "lower_mark_eV": -8.3, "upper_mark_eV": -6.8}}, "states_at_the_fermi_level_per_eV_per_atom": 0.38, "mean_states_per_eV_per_atom_in_ranges_from_the_fermi_level": {"−1.5 to 0 eV": 0.83, "−0.3 to 0 eV": 0.43, "0 to 0.3 eV": 0.28, "0 to 1.5 eV": 0.35}, "shares_at_the_fermi_level_percent": {"Mo 4d": 29, "V 3d": 27, "Zn 3d": 2, "the rest": 42}, "states_at_the_fermi_level_per_eV_per_atom_of_its_element": {"V 3d": 0.62, "Mo 4d": 0.65, "Zn 3d": 0.014}}, "ground_state": {"method": "r²SCAN", "program": "our DFT code", "energy_above_hull_meV_per_atom": 46, "magnetic_order": "ferrimagnetic"}, "notes_on_the_results": {"notes": ["Within 1.5 eV of the Fermi level the density of states, per eV and atom and averaged over about 0.1 eV, is highest (1.31) at −1.05 eV. It stays above half of that from −1.93 to −0.68 eV, which reaches beyond those 1.5 eV. Within 1.5 eV of the Fermi level it is lowest (0.20) at +0.60 eV.", "The rest of the states lies in shells that aren't named, such as most elements' outer s, or in no orbital, as between the atoms. At the Fermi level it is so large that the named shells are a poor description. Most metals' empty p shells aren't projected on, so their neighbours' counts and shares take in part of that weight."]}, "run_times": {"this_property": ["Our DFT code, r²SCAN single point with density of states (6 atoms, 9×9×9 k-mesh, 16×16×16 k-mesh for the density of states, spin-polarised): 79 s on 4 vCPUs (Intel Xeon)."]}}